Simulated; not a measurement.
{"formula": "CrFe2Pt8", "space_group": "C2/m", "property": "magnetic ground state among collinear orders", "method": {"name": "r²SCAN", "program": "dft", "known_error": "On metals of V to Ni other than oxides and halides in our tests, it told rightly whether a magnet has a net moment or is an antiferromagnet in 82 of 96, made strong magnets' net moments 14% too large on average, and gave moments to 13 of 22 that have no magnetic order. Its competing phases and elements may have used any of our builds. Put on one zero, their energies agreed within 0.13 meV per atom in nine of ten, but about one magnetic run in fifty ended in another state."}, "notes": ["The moments are spins alone, and a site's is that within a sphere whose radius is about 0.4 of its atom's shortest bond.", "A label such as Pt1 counts that element's sites, in the structure's order.", "The values with spin–orbit coupling rest on a further run, with no atom moved and the spins started along c. All the others leave it out.", "Moments that are too large can reverse the polarisation's sign, as they do in iron.", "r²SCAN puts the magnetic metals Cr, Fe and Co too low in energy beside many of their compounds, so one that has been made can seem unstable, most of all where that element is among its competing phases.", "In our tests r²SCAN made most magnetic metals' net moments too large, a few by over half. A weak moment can be several times too large, and even a large one may not be real."], "caution": "Some of these results are doubtful; see the notes after them.", "structure": {"cell": {"a": 13.923, "b": 3.92, "c": 6.194, "beta": 106.55}, "sites": [["Cr", "2a", 0, 0, 0], ["Fe", "4i", 0.2752, 0, 0.3524], ["Pt", "4i", 0.0982, 0, 0.4571], ["Pt", "4i", 0.1809, 0, 0.9176], ["Pt", "4i", 0.3572, 0, 0.7993], ["Pt", "4i", 0.4537, 0, 0.2696]], "relaxed_in": "r²SCAN", "starting_structure": "a calculated one from the Alexandria database"}, "values": {"magnetic_order": "ferrimagnetic", "kind_of_order_is_decided_in_this_method": true, "net_moment_μB_per_formula_unit": 5.12, "magnetisation_T": 0.37, "site_moments_μB": {"Cr": -3.2, "Fe": 3.43, "Pt1": 0.28, "Pt2": 0.25, "Pt3": 0.26, "Pt4": 0.19}, "spin_polarisation_at_fermi_level_percent": -32, "with_spin_orbit": {"sizes_of_spin_moments_μB": {"Cr": 3.19, "Fe": 3.41, "Pt": 0.22}, "net_spin_moment_μB_per_formula_unit": 4.94}, "without_it_on_the_same_k_points": {"sizes_of_spin_moments_μB": {"Cr": 3.21, "Fe": 3.42, "Pt": 0.24}, "net_spin_moment_μB_per_formula_unit": 5.06}, "list_of_orders": [{"order": "the ground state's order (spins opposed in none of the Fe–Fe pairs at 2.88 Å, all of the Cr–Fe pairs at 3.84 Å, none of the Fe–Fe pairs at 4.66 Å and none at 6.01 Å)", "energy_meV_per_magnetic_atom": -71}, {"order": "spins opposed in half of the Fe–Fe pairs at 2.88 Å, none of the Cr–Fe pairs at 3.84 Å, half of the Fe–Fe pairs at 4.66 Å and all at 6.01 Å", "energy_meV_per_magnetic_atom": -29}, {"order": "spins opposed in all of the Fe–Fe pairs at 2.88 Å, all of the Cr–Fe pairs at 3.84 Å, none of the Fe–Fe pairs at 4.66 Å and all at 6.01 Å", "energy_meV_per_magnetic_atom": -26}, {"order": "parallel spins", "energy_meV_per_magnetic_atom": 0}]}, "ground_state": {"method": "r²SCAN", "program": "dft", "energy_above_hull_meV_per_atom": 47}, "notes_on_the_results": {"notes": ["By their coarse meshes of k-points, the list's energies can be several meV off.", "The polarisation is averaged over about 0.1 eV, and is negative since it favours the minority spin.", "Spins are parallel out to 2.90 Å, and opposed in all of the Cr–Fe pairs at 3.83 Å and in none of the Cr–Cr pairs at 3.92 Å.", "This is the lowest state found from 13 collinear starts. The list's distances and energies, per Cr or Fe atom, are from rougher runs with fewer k-points, on the structure relaxed from parallel spins. With the two compared states relaxed and with the full k-points, this state lies 78 meV per Cr or Fe atom below parallel spins. The list leaves out further states, from −19.5 up."]}}